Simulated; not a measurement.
{"formula": "Ta2CN", "space_group": "P4/mmm", "property": "surface energy and work function", "of": {"face": "(1 0 0)", "termination": "half a plane of TaC, with TaN at 1.56 Å beneath it as cut"}, "method": {"name": "r²SCAN on a slab", "program": "dft", "known_error": "In our r²SCAN tests, work functions were 0.2 eV too low on average and up to 0.7 (37 faces of 16 crystals), and five elements' mean surface energies within 21% of measurement; compounds' are untested."}, "notes": ["The surface stress is rough: in our test on one face of a metal, it went from 0.8 to 1.9 N/m with the mesh and the thickness.", "The cut leaves half of one plane on each side, and a face that ends in a whole plane can have very different values.", "The cut breaks 50.4 Ta–Ta (3.13 Å), 14.4 Ta–C (2.21 Å) and 14.4 Ta–N (2.21 Å) bonds per nm², for the two new faces together.", "The slab is bare and stoichiometric. A learned potential (PET-OMat) chose its cut and starting positions, from which r²SCAN relaxed it, with its middle held. A reconstruction may have been missed, and no other thickness was tried.", "The values leave out spin–orbit coupling."], "values": {"surface_energy_J_per_m2": 1.94, "work_function_eV": 3.89, "tensile_surface_stress_averaged_over_directions_N_per_m": 4.2, "outer_atoms_move_out_from_slab_middle_A": {"Ta": -0.32, "C": -0.01}}, "structure": {"cell": {"a": 3.129, "c": 4.434}, "sites": [["Ta", "1a", 0, 0, 0], ["Ta", "1d", 0.5, 0.5, 0.5], ["C", "1b", 0, 0, 0.5], ["N", "1c", 0.5, 0.5, 0]], "relaxed_in": "r²SCAN", "starting_structure": "an ordered model of a disordered alloy, made by putting other elements into a structure from the Materials Project or the Crystallography Open Database and relaxing it with the learned potential PET-OMat", "slab": {"atoms": 40, "thickness_A": 15.6, "surface_cell": {"a": 4.43, "b": 6.26, "gamma": 90.0}}}, "ground_state": {"method": "r²SCAN", "program": "dft", "energy_above_hull_meV_per_atom": 178, "magnetic_order": "none"}, "notes_on_the_results": {"notes": ["The remaining notes are on the crystal's structure and ground state.", "Another structure of this formula, one from the Materials Project in space group I4_1/amd, lies 20 meV per atom below the crystal."]}, "run_times": {"this_property": ["The learned potential PET-OMat, first guess at the structure, which DFT may not use (4 atoms): 7 s on 4 vCPUs (Intel Xeon).", "The learned potential PET-OMat, screening and relaxations of candidate slabs, 3 runs (at most 112 atoms): from 32 s (1 face) to 99 s (12 faces) on 16 vCPUs (AMD EPYC), summing to 3.1 min.", "r²SCAN relaxation in a fixed cell, 3 runs (cell with vacuum): from 9 s (16 atoms, 144 k-points, 6 steps) to 39 s (40 atoms, 54 k-points, 6 steps) on 16 vCPUs (AMD EPYC), summing to 72 s.", "r²SCAN single point, 3 runs: from 8 s (8 atoms, 2,457 k-points) to 35 s (40 atoms, 117 k-points, cell with vacuum) on 16 vCPUs (AMD EPYC), summing to 64 s.", "r²SCAN single point, 3 runs: from 9 s (4 atoms, 4,860 k-points) to 26 s (16 atoms, 324 k-points, cell with vacuum) on 4 vCPUs (AMD EPYC), summing to 56 s.", "Together these used 90 vCPU-minutes.", "These runs were for 3 cuts of its faces together."]}}